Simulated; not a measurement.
{"formula": "Ni6GaB2", "space_group": "Immm", "property": "optical response and colour of a metal", "method": {"name": "r²SCAN", "program": "dft", "known_error": "In our tests on 21 metals, its reflectance near 633 nm missed the measured one by 4 percentage points in the median, but by 19 to 28 in copper, TiN and AuAl₂, and in an earlier test by 38 in VN."}, "notes": ["The spectrum is that of independent particles, without local fields or spin–orbit coupling. The free electrons' damping isn't calculated, but taken as 0.1 eV. The transitions between bands are smeared by 0.1 eV, and their lifetimes, which would smooth peaks and dips, are left out.", "A reflectance is a flat surface's at normal incidence, and the colour is that of its mirror reflection in daylight. They and ε are means over polarisations. The film is free-standing and has that mean ε, and the sunlight is AM1.5G. The sphere is far smaller than the wavelength, and a value for a range is a mean over photon energy.", "The lowest plasmon is taken as the first energy at which ε₁ rises through zero with an ε₂ under 2, or under 5 if that zero is sharp. The strongest peak of energy loss can lie far higher. Over 8 eV ε₁ often grazes zero, so the plasmon can be many eV wide, and another zero could have counted. Its energy hasn't been tested against measurement."], "structure": {"cell": {"a": 6.666, "b": 6.89, "c": 7.533}, "sites": [["Ni", "8l", 0, 0.2109, 0.2409], ["Ni", "8m", 0.3064, 0, 0.3238], ["Ni", "8n", 0.2953, 0.1898, 0], ["Ga", "2a", 0, 0, 0], ["Ga", "2c", 0.5, 0.5, 0], ["B", "4g", 0, 0.3528, 0], ["B", "4j", 0.5, 0, 0.1203]], "relaxed_in": "r²SCAN", "starting_structure": "a calculated one from the Alexandria database"}, "values": {"unscreened_plasma_energy_of_free_electrons_eV": 2.68, "least_unscreened_plasma_energy_over_polarisations_eV": 2.31, "polarisation_of_plasmon_and_onset": "along b", "lowest_plasmon_eV": 21.31, "interband_onset_eV": null, "reflectance_percent": {"450 nm": 54, "550 nm": 61, "633 nm": 62, "650 nm": 61}, "permittivity_at_633_nm": {"ε1": -6.7, "ε2": 22}, "interband_ε2": {"0.5 eV": 115, "0.75 eV": 72, "1 eV": 49, "1.25 eV": 33, "1.5 eV": 26, "2 eV": 22, "3 eV": 9.4, "5 eV": 7.5}, "plasmonic_quality_−ε1/ε2_at_633_nm": 0.3, "colour_CIELAB": {"L*": 82, "a*": -2, "b*": 6, "C*": 7}, "sunlight_absorbed_by_an_opaque_piece_percent": 36, "daylight_through_a_10_nm_film_percent": 23, "width_of_hyperbolic_range_eV": 0.0, "absorption_of_a_small_sphere_in_water_um2_per_um3": {"400 to 700 nm": 19, "700 to 1350 nm": 4.6}, "mean_interband_ε2_from_800_to_2500_nm": 53}, "ground_state": {"method": "r²SCAN", "program": "dft", "energy_above_hull_meV_per_atom": 51, "magnetic_order": "none"}, "notes_on_the_results": {"notes": ["The free electrons' plasma energy is 2.68 eV (2.8 along a, 2.8 along b and 2.3 along c). The plasmon is given for light polarised along b, where the crystal conducts best. That polarisation's ε₁ first rises through zero at 3.25 eV, but with an ε₂ of 7.6 that is too damped to count as a plasmon. The lowest zero that is sharp, or has little loss, is the plasmon at 21.31 eV.", "For light polarised along b, the ε₂ of the transitions between bands is already over 1 at 0.3 eV, the lowest energy that is looked at, so no onset is given. A clear window, in which it stays under 1 just above the plasmon, is looked for only where the plasmon lies under 5 eV.", "At 633 nm, depending on the polarisation, it reflects 59% along a, 62% along b and 64% along c, a contrast of 5 points.", "The absorption of a small sphere of it in water has no strong, clear peak between 0.5 and 5 eV, but rises to 55 μm² per μm³ by 5 eV. The sphere's plasmon needs ε₁ near −3.5 and a small ε₂.", "From 5.32 eV to 7.08 eV, ε₁ is negative for one polarisation and positive for another, and that is the widest of several such stretches. But to count as hyperbolic it has to be larger in size than ε₂ in both, and no such range is 0.05 eV wide. Within that stretch it comes nearest at 6.12 eV, where ε is −1.4 + 6.7i along a, 1.6 + 7.7i along b and −0.04 + 5.5i along c."]}, "run_times": {"this_property": ["r²SCAN single point with independent-particle optics (18 atoms, 7×7×7 k-mesh, 248 bands, k·p interpolation between the k-points): 2.2 min on 16 vCPUs (Intel Xeon)."]}}